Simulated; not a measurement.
{"formula": "Ba4AgBi3O12", "space_group": "Im-3m", "property": "relaxed structure and formation energy", "method": {"name": "r²SCAN", "program": "dft", "known_error": "On oxides and halides in our tests, it missed measured formation enthalpies by 0.07 eV per atom and volumes by 1% on average. Its competing phases and elements may have used one too. Put on one zero, their energies agreed within 0.13 meV per atom in nine of ten, but about one magnetic run in fifty ended in another state."}, "notes": ["A learned potential took the relaxation's first steps, and DFT finished it. No distortion of lower symmetry was looked for, except any that an order of spins or orbitals brings, so the crystal may be unstable against one.", "The values with spin–orbit coupling rest on a further run, with no atom moved. All the others leave it out. In our tests on four compounds of Pb, formation energies lay 0.12 eV per atom below measured enthalpies on average without the coupling, and 0.03 below with it.", "The hull is built from a list of measured and predicted phases of these elements, in the same method. Most of those were relaxed by a learned potential and then loosely by DFT, which in a few left the potential's cell as it was.", "In our tests the cohesive energies of 22 transition metals missed by 0.4 eV per atom on average, and a compound carries its elements' errors in proportion.", "Without spin–orbit coupling, which lowers free atoms of Tl, Pb, Bi and Po, the cohesive energy is too high.", "The states at the Fermi level are averaged over about 0.1 eV.", "A label such as O1 counts that element's sites, in the structure's order.", "The formation energy is relative to fcc Ag, bcc Ba, rhombohedral Bi and O₂ molecules.", "Our list of phases has no other structure of this formula, so none was compared.", "r²SCAN puts Cu's and Ag's filled d levels too high, so such a compound's gap is typically 0.8 to 1.5 eV too narrow, and can close."], "structure": {"cell": {"a": 8.587}, "sites": [["Ag", "2a", 0, 0, 0], ["Ba", "8c", 0.25, 0.25, 0.25], ["Bi", "6b", 0, 0.5, 0.5], ["O", "12d", 0.25, 0, 0.5], ["O", "12e", 0.2608, 0, 0]], "relaxed_in": "r²SCAN", "before_relaxation": {"source": "a calculated one from the Alexandria database", "space_group": "Im-3m", "cell": {"a": 8.712}, "sites": [["Ag", "2a", 0, 0, 0], ["Ba", "8c", 0.25, 0.25, 0.25], ["Bi", "6b", 0, 0.5, 0.5], ["O", "12d", 0.25, 0, 0.5], ["O", "12e", 0.2571, 0, 0]]}}, "values": {"formation_energy_eV_per_atom": -1.854, "energy_above_hull_meV_per_atom": 0, "cohesive_energy_eV_per_atom": 4.45, "band_gap_eV": 0.0, "states_at_fermi_level_per_eV_per_atom": 0.08, "unenhanced_sommerfeld_coefficient_mJ_per_K2_per_mol_of_atoms": 0.18, "density_g_per_cm3": 7.74, "volume_Å3_per_atom": 15.83, "magnetic_order": "none", "formation_energy_with_spin_orbit_eV_per_atom": -1.785, "band_gap_with_spin_orbit_eV": 0.0, "states_at_fermi_level_with_spin_orbit_per_eV_per_atom": 0.08, "dimensions_of_bonding": 3, "is_polar": false, "nearest_neighbours_Å": {"Bi–O": 2.05, "Ag–O": 2.24, "Ba–O": 3.04}, "neighbours": {"Ag": "6 O at 2.24 Å [AgO₆ octahedron]", "Ba": "12 O at 3.04 Å [BaO₁₂ cuboctahedron]", "Bi": "6 O (2 at 2.05 and 4 at 2.15 Å) [BiO₆ octahedron]", "O1": "2 Bi at 2.15 Å (180° apart) and 4 Ba at 3.04 Å", "O2": "1 Bi at 2.05 Å, 1 Ag at 2.24 Å (Bi–O–Ag 180°) and 4 Ba at 3.04 Å"}, "shortest_distances_of_other_pairs_Å": {"Ag–Ba": 3.72, "Ba–Bi": 3.72}, "lowest_mixture_of_other_formulas": [{"formula": "BaBiO3", "space_group": "C2/m", "share_of_atoms": 0.5, "formation_energy_eV_per_atom": -1.995, "structure_is_from": "the Materials Project"}, {"formula": "Ba4Bi2O9", "space_group": "P-1", "share_of_atoms": 0.188, "formation_energy_eV_per_atom": -2.152, "structure_is_by_analogy": true}, {"formula": "BaAg2O4", "space_group": "I4_1/a", "share_of_atoms": 0.175, "formation_energy_eV_per_atom": -1.074, "structure_is_by_analogy": true}, {"formula": "Ba2Bi2O7", "space_group": "Imma", "share_of_atoms": 0.138, "formation_energy_eV_per_atom": -1.831, "structure_is_by_analogy": true}], "energy_above_that_mixture_meV_per_atom": -14}, "notes_on_the_results": {"notes": ["Through its 6 O, Ag shares faces with 8 Ba, and corners with 6 Bi. Through its 12 O, Ba shares faces with 2 Ag, 6 Ba and 6 Bi, and corners with 12 Ba. Through its 6 O, Bi shares faces with 8 Ba, and corners with 2 Ag and 4 Bi (Bi–O–Bi 180°).", "The relaxed crystal is itself among the listed phases, one from Alexandria.", "No lower state came from starting with parallel or opposed spins.", "It has no gap, as the valence and conduction bands overlap, by at least 0.26 eV.", "With spin–orbit coupling it has no gap, as the valence and conduction bands overlap by at least 0.25 eV. Without it there is none, as they overlap by at least 0.26 eV. The two overlaps come from different k-points, so a change in them needn't all be the coupling's."]}, "run_times": {"relaxation_and_ground_state": ["The learned potential PET-MAD, first guess at the structure, which DFT may not use (20 atoms): 13 s on 4 vCPUs (AMD EPYC).", "r²SCAN single point, 6 runs (20 atoms): from 6 s (4×4×4 k-mesh, light settings) to 18 s (7×7×7 k-mesh) on 4 vCPUs (AMD EPYC), summing to 83 s.", "r²SCAN single point, 2 runs (40 atoms, 32 k-points, spin-polarised, light settings): 12 to 14 s each on 16 vCPUs (AMD EPYC).", "r²SCAN relaxation (20 atoms, 5×5×5 k-mesh, 4 steps): 8 s on 16 vCPUs (AMD EPYC).", "r²SCAN single point with band energies, 2 runs (20 atoms, 6×6×6 k-mesh): 11 s (bands at 47 k-points) and 13 s (bands at 108 k-points) on 16 vCPUs (AMD EPYC).", "r²SCAN single point with band energies, 2 runs (20 atoms, 6×6×6 k-mesh): 19 s (bands at 14 k-points) and 20 s (bands at 12 k-points) on 4 vCPUs (AMD EPYC).", "r²SCAN single point with density of states (20 atoms, 4×4×4 k-mesh, 8×8×8 k-mesh for the density of states): 22 s on 4 vCPUs (AMD EPYC).", "r²SCAN+SOC single point with density of states (20 atoms, 4×4×4 k-mesh, 8×8×8 k-mesh for the density of states): 20 s on 16 vCPUs (AMD EPYC).", "r²SCAN+SOC single point with band energies (20 atoms, 4×4×4 k-mesh, bands at 9 k-points): 14 s on 16 vCPUs (AMD EPYC).", "Together these used 35 vCPU-minutes."]}}